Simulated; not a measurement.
{"formula": "BAs", "space_group": "F-43m", "property": "the optical frequencies, with the atoms that move in each", "method": {"name": "lattice dynamics at Γ, starting from the crystal as relaxed in rVV10", "program": "VASP 6.6.1", "run_in": "rVV10", "as_run": ["VASP calculated the vibrations at Γ from displacements in rVV10, for the relaxed crystal."], "in_general": "The harmonic frequencies at the zone centre of the primitive cell are calculated in the ground state's own method and magnetic order, for a metal or an insulator. They leave out the longitudinal shift, anharmonicity and the rest of the zone, so they can't show that a crystal is stable. Against 15 or more crystals' measurements, r²SCAN's and HSE06's highest frequency was typically 2 or 3% off, more if soft. Our DFT code gives the force constants, or VASP the forces on displaced atoms, from which our own scripts take them. The scripts impose the crystal's symmetry and the acoustic sum rule, and find the modes."}, "notes": ["VASP calculated the vibrations at Γ from displacements in rVV10, for the relaxed crystal."], "structure": {"cell": {"a": 4.837}, "sites": [["B", "4a", 0, 0, 0], ["As", "4c", 0.25, 0.25, 0.25]], "relaxed_in": "rVV10", "starting_structure": "a measured one from the Crystallography Open Database"}, "values": {"lowest_optical_vibration_at_Γ_in_cm⁻¹": 669, "highest_vibration_at_Γ_without_the_longitudinal_shift_in_cm⁻¹": 669}, "notes_on_the_results": {"notes": ["Optical vibrations at Γ in cm⁻¹: 669 (×3). Its kinetic energy is 87% B and 13% As. In a polar crystal these are the transverse frequencies.", "Each element's frequency in cm⁻¹, if one of its atoms moved in every primitive cell, all in step, with the other atoms held, as a root mean square over sites and directions: B 625 and As 237. That leaves out the forces between an atom and its own copies, the nearest 3.4 Å away, so an atom that moved alone could be far faster. The root mean square of all the frequencies at Γ, with the three acoustic ones as zero, is 473 cm⁻¹."]}, "run_times": {"this_calculation": ["VASP, rVV10 forces in one displaced cell for Γ phonons, 2 runs (2 atoms, 7×7×7 k-mesh): 15 to 40 s each on 16 vCPUs."]}}